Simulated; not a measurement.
{"formula": "LiBe2AlS4", "space_group": "I-42m", "property": "effective masses", "method": {"name": "r²SCAN without spin–orbit coupling or phonons, as the bare bands' conductivity masses, averaged over each edge's carriers at 300 K", "program": "The DFT code and BoltzTraP2 26.3.1", "known_error": "In our tests against HSE06 with spin–orbit coupling, r²SCAN's mean masses were 8% off for the electrons of 12 semiconductors and 13% off for the holes of nine, which were mostly too light."}, "notes": ["A carrier's mass is the harmonic mean over directions.", "The distance to the next band is the least at one k-point, among the states within 0.1 eV of the edge.", "Spin–orbit coupling splits a degenerate valence top, and can make the holes' density-of-states mass lighter.", "The remaining notes are on the crystal's structure and ground state.", "The gap in r²SCAN is typically 20 to 30% too narrow, by our tests."], "structure": {"cell": {"a": 5.103, "c": 10.278}, "sites": [["Li", "2a", 0, 0, 0], ["Be", "4d", 0, 0.5, 0.25], ["Al", "2b", 0, 0, 0.5], ["S", "8i", 0.2441, 0.2441, 0.3632]], "relaxed_in": "r²SCAN", "starting_structure": "a calculated one from the Alexandria database"}, "values": {"electron_mass_mₑ": 0.43, "electron_masses_by_direction_mₑ": {"in the ab plane": 0.37, "along c": 0.63}, "electron_density_of_states_mass_mₑ": 0.47, "effective_density_of_conduction_states_at_300_K_per_cm3": 8.1e+18, "conduction_bottom_at": "Γ", "distance_to_the_next_conduction_band_eV": 0.0, "hole_mass_mₑ": 1.0, "hole_masses_by_direction_mₑ": {"in the ab plane": 0.92, "along c": 1.3}, "hole_density_of_states_mass_mₑ": 2.8, "effective_density_of_valence_states_at_300_K_per_cm3": 1.2e+20, "valence_top_at": "Γ", "distance_to_the_next_valence_band_eV": 0.0}, "ground_state": {"method": "r²SCAN", "program": "dft", "energy_above_hull_meV_per_atom": 56, "magnetic_order": "none"}, "notes_on_the_results": {"notes": ["Two bands meet at the valence top, to within 5 meV."]}, "run_times": {"this_property": ["r²SCAN single point with band energies, 3 runs (8 atoms, 75 k-points): from 9 s (bands at 48 k-points) to 27 s (bands at 210 k-points) on 4 vCPUs (Intel Xeon), summing to 49 s.", "r²SCAN single point with band energies, 3 runs (8 atoms, 75 k-points): from 6 s (bands at 251 k-points) to 14 s (bands at 320 k-points) on 16 vCPUs (Intel Xeon), summing to 26 s.", "BoltzTraP2, band interpolation and Boltzmann transport (8 atoms, 5 bands, 638 irreducible k-points): 29 s on 4 vCPUs (AMD EPYC).", "Together these used 12 vCPU-minutes."]}}